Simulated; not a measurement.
{"formula": "KNa5Se3", "space_group": "Cmcm", "property": "band gap", "method": {"name": "HSE06, without phonons or spin–orbit coupling, but for the values that name the coupling", "program": "dft", "known_error": "In our tests on 150 semiconductors to which it gave 1 to 4 eV, HSE06 missed the measured gap by 0.3 eV on average, and was up to about 1 eV too narrow in ionic ones."}, "notes": ["In our tests on 16 gaps under 4 eV, HSE06 with the coupling was 0.2 eV narrower than measured on average, and it can be 1 eV narrower in an ionic crystal.", "Coordinates of k are in the reciprocal axes of the conventional cell."], "values": {"band_gap_eV": 2.86, "gap_type": "indirect, but nearly direct", "valence_top_at": "zone-boundary point k = (0, 1, 0)", "conduction_bottom_at": "Γ", "least_direct_gap_eV": 2.89, "least_direct_gap_at": "Γ", "band_gap_with_spin_orbit_eV": 2.78}, "structure": {"cell": {"a": 4.68, "b": 15.774, "c": 12.983}, "sites": [["K", "4c", 0, 0.1386, 0.25], ["Na", "4a", 0, 0, 0], ["Na", "8f", 0, 0.1948, 0.5684], ["Na", "8f", 0, 0.4563, 0.1381], ["Se", "4c", 0, 0.918, 0.25], ["Se", "8f", 0, 0.3743, 0.5547]], "relaxed_in": "r²SCAN+rVV10", "starting_structure": "a calculated one from the Alexandria database"}, "ground_state": {"method": "r²SCAN+rVV10", "program": "dft", "energy_above_hull_meV_per_atom": 56, "band_gap_eV": 2.49, "magnetic_order": "none"}, "notes_on_the_results": {"notes": ["The gap with spin–orbit coupling is HSE06's, less the 0.08 eV that the coupling takes from the gap in r²SCAN on this structure."]}, "run_times": {"this_property": ["HSE06 single point with band energies (18 atoms, 24 k-points, bands at 3 k-points): 27 s on 32 vCPUs (Intel Xeon).", "r²SCAN single point, 2 runs (18 atoms): 21 s (24 k-points) and 37 s (96 k-points) on 4 vCPUs (Intel Xeon).", "r²SCAN single point with band energies (18 atoms, 24 k-points, bands at 44 k-points): 24 s on 16 vCPUs (Intel Xeon).", "r²SCAN single point with band energies, 2 runs (18 atoms, 24 k-points): 20 s (bands at 7 k-points) and 26 s (bands at 16 k-points) on 4 vCPUs (Intel Xeon).", "r²SCAN+SOC single point with band energies (18 atoms, 24 k-points, with a search for the band edges over many further k-points): 31 s on 16 vCPUs (Intel Xeon).", "Together these used 36 vCPU-minutes.", "Of these, the runs added for a study of the band edges with spin–orbit coupling (methods run: r²SCAN, r²SCAN+SOC) used 22 vCPU-minutes.", "A calculation may also rest on runs that weren't added for it."]}}